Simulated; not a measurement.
{"formula": "BaAlF5", "space_group": "P2_12_12_1", "property": "vacancy", "of": {"defect": "F vacancy", "site": ["F", "4a", 0.1074, 0.6492, 0.3318], "charge": 0}, "method": {"name": "r²SCAN supercell, relaxed in a fixed cell", "program": "dft", "known_error": "In 25 pure metals the vacancy's energy was 0.3 eV from the measured one on average and up to 1.1 eV off, and five vacancies other than O's in compounds with a gap were 0.2 to 1.1 eV too low; no alloy or metallic compound was checked, and of magnetic compounds only two oxides, whose O vacancies were 0.3 and 0.9 eV too high."}, "notes": ["It is in a supercell of 112 atoms that repeats every 11.3 Å.", "In the compound the chemical potential of F is at most its element's, and wherever it is lower, the vacancy costs less by as much.", "Only the neutral defect was calculated, though in a crystal with a gap a charged one may cost less.", "An element's sites are numbered in the order in which the structure lists them.", "The remaining notes are on the crystal's structure and ground state.", "The gap of a halide in r²SCAN is typically 25 to 35% too narrow, by our tests."], "structure": {"cell": {"a": 4.873, "b": 5.625, "c": 13.695}, "sites": [["Ba", "4a", 0.2272, 0.1592, 0.3422], ["Al", "4a", 0.1787, 0.1492, 0.0841], ["F", "4a", 0.0269, 0.8444, 0.4988], ["F", "4a", 0.0495, 0.8999, 0.0197], ["F", "4a", 0.1074, 0.6492, 0.3318], ["F", "4a", 0.15, 0.0484, 0.667], ["F", "4a", 0.2008, 0.5954, 0.6483]], "relaxed_in": "r²SCAN", "starting_structure": "a measured one from the Crystallography Open Database"}, "values": {"formation_energy_with_its_atom_put_in_its_element_eV": 6.98, "the_same_with_no_atom_moved_eV": 6.99, "element_as": "F₂ molecules", "change_of_net_moment_muB": 1.0}, "ground_state": {"method": "r²SCAN", "program": "dft", "energy_above_hull_meV_per_atom": 0, "magnetic_order": "none"}, "notes_on_the_results": {"notes": ["Of the sites that DFT relaxed, the cheapest is F3.", "Relaxing moves the nearest atom, Al, by 0.02 Å inwards.", "The crystal's gap in r²SCAN is 8.69 eV, and the vacancy leaves 1.0 electrons in it, about 5.7 eV above the valence band, and 1.0 empty states in it, about 7.6 eV above the valence band.", "A learned potential (PET-OMat) gave DFT its first guesses, and found no other low minimum by pushing the atoms around this vacancy. Also relaxed: F2, at the same energy (its largest move is F's 0.08 Å and its highest filled level lies about 5.6 eV above the valence band); F4, 0.02 eV higher (its largest move is F's 0.08 Å and its highest filled level lies about 5.6 eV above the valence band); F5 from the undistorted crystal, 0.03 eV higher (its largest move is F's 0.10 Å and its highest filled level lies about 5.5 eV above the valence band); F1, 0.25 eV higher."]}, "run_times": {"this_property": ["The learned potential PET-OMat, relaxations of a supercell with a vacancy (111 atoms, 5 defect positions): 2.4 min on 16 vCPUs (AMD EPYC).", "r²SCAN relaxation in a fixed cell, 13 runs (6 k-points): from 44 s (111 atoms, 7 steps) to 99 s (111 atoms, spin-polarised, 5 steps) on 16 vCPUs (AMD EPYC), summing to 14 min.", "r²SCAN single point, 21 runs (111 atoms, spin-polarised): from 49 s (6 k-points) to 2.9 min (16 k-points) on 16 vCPUs (AMD EPYC), summing to 26 min.", "r²SCAN single point, 2 runs (28 atoms): 20 s (24 k-points) and 33 s (64 k-points) on 4 vCPUs (AMD EPYC).", "Together these used 12 vCPU-hours.", "Its runs, timed or not, include those on the perfect crystal, but not any shared ones behind its element's energy."]}}